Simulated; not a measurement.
{"material": "amorphous SiO₂/largely crystalline HfO₂ with an oxide layer of 75% U and 25% Be", "family": "dipole layers between amorphous silica and largely crystalline hafnia", "design": {"dopant": "Be", "codopant": "U", "share": 75}, "added_cations_1e14_per_cm2": {"Be": 1.81, "U": 5.44}, "method": "Learned potentials made this structure. NEP89 quenched the two films, and PET-MAD relaxed them, and then, with every mass set to 25 u, melted the middle of the stack at 5000 K, held it at 3200 K for 4.5 ps, cooled it to 1400 K in 9 ps and then to 100 K, and relaxed it. r²SCAN at 500 eV (PAW, Γ point, dipole correction) then relaxed it for up to 12 steps, towards 0.12 eV/Å. Atoms tagged 0 stayed where the potentials put them, and those tagged 2 moved as one body. The undoped stacks' and crystalline oxides' values were calculated beforehand in the DFT code, with the same PAW files. A threshold shift is the vacuum step of a blank, which is the same stack with a layer of HfO₂, less this stack's.", "check_against_measurements": "This method missed its check: for six elements, differences between mean shifts were 0.32 V off, where 0.25 was allowed and predicting no change gives 0.44. That supports a large change's direction, and not its size. The other quantities are unchecked. No measured shift was compared for Be. No measured shift was compared for U.", "limits": "There is no silicon channel, gate metal or fixed charge, and the layer was put at the interface by hand. The potentials have no explicit long-range electrostatics. PET-MAD's energies favour large dipoles more than r²SCAN's do, so it probably exaggerates differences between layers. The slab's free faces can set its gap. The melt's height is fixed by an assumed volume for each oxide, which the added thickness mostly repeats.", "note": "This is one small glass. Its step scatters from glass to glass by 0.6 to 1.2 V, depending on the layer, so only the mean of many is a prediction. A state's shares are as the DFT code divides it among the atoms, and another division would give other shares.", "zero_of_the_shifts": "The blank only adds HfO₂ to HfO₂, which should shift nothing, yet its vacuum step lies 0.26 ± 0.05 V from that of the stack with no layer, for an unknown cause. So the zero of these shifts is unsure by about that much, and those from the blank were mostly more negative than the measured ones. This layer's mean shift is negative from the blank and positive from the stack with no layer, so the calculation doesn't show which way it moves a threshold.", "threshold_shift_of_all_cells_V": {"mean": -0.044, "standard_error": 0.062, "cells": 123, "mean_from_the_stack_with_no_layer": 0.228}, "r2SCAN": {"vacuum_step_hafnia_less_silica_eV": -2.399, "slab_gap_eV": 1.059, "highest_filled_state_shares": {"O": 0.95, "Si": 0.04, "Hf": 0.0, "U": 0.0, "Be": 0.0}, "lowest_empty_state_shares": {"O": 0.14, "Si": 0.0, "Hf": 0.01, "U": 0.85, "Be": 0.0}, "threshold_shift_V": 0.85, "largest_force_left_eV_per_angstrom": 0.108, "dopants": {"Be": {"effective_coordination_number": 3.05, "oxygen_bond_angstrom": 1.592, "share_of_its_oxygens_on_Si": 0.67, "share_of_its_oxygens_on_Hf": 0.17}, "U": {"effective_coordination_number": 4.5, "oxygen_bond_angstrom": 2.011, "share_of_its_oxygens_on_Si": 0.21, "share_of_its_oxygens_on_Hf": 0.54}}, "Si_O_Si_bridges": 43, "oxygens_on_one_Si": 11, "O_O_bonds": 0}, "structure_from_the_learned_potentials": {"cell_angstrom": [10.5, 10.5, 30.0], "elements": "O O Si O O O O O O O Si O O O Si Si O O Si Si O O Si Si O O Si O Si Si O Si Si Si Si Si O Si Si O Si O Si O O O O O Si O O O O O O Si O O O O O O O Si O O Si O O O O O Hf O O Hf O O O O O Hf Hf Hf O Hf O O O O Hf O O O Hf O O Hf Hf O O O O O O O Hf O O O Hf Hf Hf O O O O O O O O Hf O O O Hf Hf Hf O Hf O Hf O O Hf O O O O Hf Hf Hf O O U Be U Be O O U O O O O O O O U O O O U O O U O O O O O O", "tags": "0101110100101101000010010111110001110000000001010000111101111101111110002112122122111122222122111122112112122111211221212211211212222112112212211111111111111111111111111111", "positions_angstrom": [[8.918, 8.432, 8.598], [6.636, 8.002, 18.76], [9.775, 1.052, 7.365], [7.434, 7.886, 10.874], [0.838, 0.229, 11.207], [6.164, 10.099, 11.192], [4.837, 8.443, 8.196], [1.167, 8.57, 12.861], [6.283, 1.078, 8.812], [0.777, 1.049, 6.777], [8.968, 9.457, 14.179], [5.702, 6.305, 5.768], [1.918, 1.819, 9.461], [4.59, 6.511, 10.1], [7.134, 6.383, 6.64], [2.534, 2.052, 13.089], [3.78, 4.45, 5.513], [2.109, 9.531, 5.652], [1.842, 8.138, 6.494], [5.511, 2.351, 8.167], [3.774, 2.654, 13.933], [2.535, 3.349, 7.467], [4.111, 5.93, 6.164], [6.707, 3.186, 12.403], [6.579, 3.515, 7.944], [4.154, 4.522, 15.776], [9.158, 3.688, 10.683], [5.32, 8.136, 12.764], [0.877, 7.341, 11.834], [8.881, 8.36, 10.247], [4.159, 5.885, 7.788], [8.142, 3.76, 7.666], [2.794, 3.078, 9.036], [9.646, 0.844, 10.559], [3.235, 5.754, 10.618], [0.376, 4.465, 12.692], [8.94, 2.442, 7.065], [2.239, 0.499, 6.35], [9.228, 8.556, 7.008], [8.087, 7.658, 6.238], [5.133, 6.892, 8.631], [8.111, 5.044, 6.641], [3.501, 2.99, 6.202], [4.367, 2.756, 9.235], [4.866, 2.257, 6.692], [9.144, 9.81, 10.851], [2.849, 6.98, 5.845], [0.081, 2.12, 15.799], [3.508, 9.333, 8.526], [3.264, 0.193, 7.632], [6.653, 6.576, 8.182], [2.259, 8.384, 8.063], [1.731, 3.555, 12.906], [2.136, 6.895, 10.909], [10.305, 4.746, 11.2], [2.272, 0.69, 10.574], [0.204, 7.961, 6.55], [2.578, 4.501, 9.822], [5.857, 2.205, 11.42], [10.093, 7.454, 10.869], [1.82, 8.124, 20.329], [8.058, 1.408, 10.597], [8.663, 4.085, 9.177], [6.53, 1.008, 10.498], [3.187, 9.933, 10.014], [0.763, 6.084, 13.017], [6.62, 8.757, 12.048], [10.063, 2.372, 11.108], [7.843, 3.974, 11.589], [9.102, 10.183, 6.756], [2.8, 1.732, 5.42], [9.939, 0.973, 8.984], [10.461, 8.137, 24.154], [5.19, 5.028, 20.827], [6.556, 2.187, 16.389], [6.96, 2.889, 24.156], [1.796, 0.051, 20.953], [1.713, 4.183, 24.528], [3.46, 1.414, 22.766], [0.004, 0.598, 19.177], [10.459, 9.389, 22.57], [3.46, 2.888, 24.154], [6.853, 9.278, 20.45], [10.46, 4.068, 20.413], [0.208, 5.527, 18.649], [1.9, 1.533, 18.847], [8.711, 1.744, 24.58], [3.46, 6.665, 22.768], [6.962, 6.664, 22.768], [8.709, 9.432, 24.528], [8.711, 5.552, 23.055], [5.882, 4.233, 13.295], [10.461, 6.667, 22.764], [1.709, 1.742, 24.578], [1.828, 7.074, 18.584], [8.77, 2.83, 20.947], [1.722, 0.837, 13.693], [0.093, 9.471, 20.418], [3.461, 8.138, 24.155], [5.21, 1.742, 24.58], [1.575, 5.289, 20.992], [8.85, 5.387, 20.871], [10.46, 1.415, 22.767], [3.753, 9.219, 14.906], [1.544, 2.804, 20.446], [5.211, 6.992, 24.58], [0.109, 4.015, 16.927], [6.96, 9.388, 22.571], [10.46, 4.139, 22.574], [0.812, 5.534, 15.774], [7.137, 4.074, 20.471], [1.165, 7.259, 14.894], [6.962, 8.137, 24.155], [7.654, 10.304, 18.524], [5.345, 4.616, 18.059], [5.206, 4.183, 24.529], [8.707, 4.184, 24.53], [9.662, 3.181, 18.664], [6.961, 1.415, 22.768], [5.281, 10.478, 20.887], [8.713, 6.992, 24.58], [5.21, 0.302, 23.055], [8.61, 0.094, 20.917], [8.288, 10.312, 15.455], [3.46, 4.138, 22.57], [5.132, 6.529, 19.231], [8.64, 1.541, 19.386], [1.709, 0.302, 23.053], [10.45, 8.172, 18.8], [5.21, 5.552, 23.056], [5.21, 9.432, 24.528], [8.709, 0.303, 23.055], [6.96, 4.137, 22.572], [7.75, 8.996, 13.22], [3.2, 4.135, 20.45], [1.708, 9.433, 24.526], [8.658, 8.106, 20.582], [7.152, 5.623, 19.135], [3.461, 9.387, 22.571], [10.461, 2.888, 24.156], [3.556, 9.274, 20.4], [1.71, 5.553, 23.056], [1.709, 6.992, 24.58], [6.814, 2.531, 19.267], [7.11, 9.12, 16.894], [0.804, 10.329, 12.883], [3.933, 4.759, 13.965], [4.231, 8.083, 13.836], [3.727, 5.118, 12.045], [3.252, 6.831, 14.19], [8.832, 6.828, 18.993], [3.116, 1.526, 11.664], [9.816, 0.17, 13.5], [6.362, 7.947, 15.744], [7.492, 2.203, 13.532], [9.899, 8.266, 14.783], [1.585, 0.192, 17.011], [8.598, 7.383, 17.177], [5.129, 2.826, 17.426], [3.832, 1.568, 16.661], [1.898, 7.889, 16.707], [5.281, 9.991, 17.081], [3.265, 9.906, 16.678], [8.757, 3.724, 16.081], [3.221, 5.626, 19.073], [9.008, 2.168, 14.788], [3.771, 8.005, 18.6], [5.198, 7.881, 20.769], [9.794, 3.813, 13.661], [3.28, 0.017, 18.826], [3.796, 2.66, 19.238], [1.668, 3.081, 17.655]]}, "structure_after_r2SCAN": {"cell_angstrom": [10.5, 10.5, 30.0], "elements": "O O Si O O O O O O O Si O O O Si Si O O Si Si O O Si Si O O Si O Si Si O Si Si Si Si Si O Si Si O Si O Si O O O O O Si O O O O O O Si O O O O O O O Si O O Si O O O O O Hf O O Hf O O O O O Hf Hf Hf O Hf O O O O Hf O O O Hf O O Hf Hf O O O O O O O Hf O O O Hf Hf Hf O O O O O O O O Hf O O O Hf Hf Hf O Hf O Hf O O Hf O O O O Hf Hf Hf O O U Be U Be O O U O O O O O O O U O O O U O O U O O O O O O", "tags": "0101110100101101000010010111110001110000000001010000111101111101111110002112122122111122222122111122112112122111211221212211211212222112112212211111111111111111111111111111", "positions_angstrom": [[8.918, 8.432, 8.598], [6.917, 8.065, 18.667], [9.775, 1.052, 7.365], [7.424, 7.902, 10.827], [0.864, 0.235, 11.208], [6.161, 10.134, 11.188], [4.837, 8.443, 8.196], [1.201, 8.518, 12.866], [6.283, 1.078, 8.812], [0.777, 1.049, 6.777], [9.005, 9.542, 14.048], [5.702, 6.305, 5.768], [1.928, 1.818, 9.47], [4.591, 6.509, 10.102], [7.134, 6.383, 6.64], [2.553, 2.038, 13.08], [3.78, 4.45, 5.513], [2.109, 9.531, 5.652], [1.842, 8.138, 6.494], [5.511, 2.351, 8.167], [3.795, 2.654, 13.931], [2.535, 3.349, 7.467], [4.111, 5.93, 6.164], [6.681, 3.258, 12.343], [6.579, 3.515, 7.944], [4.244, 4.525, 15.719], [9.169, 3.693, 10.671], [5.354, 8.129, 12.711], [0.874, 7.317, 11.808], [8.884, 8.368, 10.228], [4.159, 5.885, 7.788], [8.142, 3.76, 7.666], [2.794, 3.078, 9.036], [9.654, 0.853, 10.559], [3.214, 5.765, 10.56], [0.391, 4.448, 12.675], [8.94, 2.442, 7.065], [2.239, 0.499, 6.35], [9.228, 8.556, 7.008], [8.087, 7.658, 6.238], [5.133, 6.892, 8.631], [8.111, 5.044, 6.641], [3.501, 2.99, 6.202], [4.367, 2.756, 9.235], [4.866, 2.257, 6.692], [9.159, 9.812, 10.831], [2.849, 6.98, 5.845], [-0.211, 2.116, 16.047], [3.508, 9.333, 8.526], [3.264, 0.193, 7.632], [6.653, 6.576, 8.182], [2.259, 8.384, 8.063], [1.765, 3.556, 12.912], [2.114, 6.902, 10.856], [10.32, 4.749, 11.196], [2.295, 0.686, 10.564], [0.204, 7.961, 6.55], [2.55, 4.509, 9.794], [5.858, 2.259, 11.371], [10.067, 7.449, 10.892], [2.03, 8.218, 20.2], [8.067, 1.425, 10.639], [8.663, 4.085, 9.177], [6.54, 1.035, 10.484], [3.203, 9.926, 10.02], [0.783, 6.068, 13.005], [6.636, 8.777, 11.996], [10.087, 2.387, 11.082], [7.864, 4.024, 11.586], [9.102, 10.183, 6.756], [2.8, 1.732, 5.42], [9.939, 0.973, 8.984], [10.684, 8.226, 24.045], [5.404, 5.1, 20.698], [6.939, 2.34, 16.315], [7.184, 2.978, 24.048], [2.022, 0.128, 20.854], [1.937, 4.272, 24.42], [3.684, 1.503, 22.658], [0.233, 0.693, 19.045], [10.683, 9.478, 22.462], [3.684, 2.977, 24.046], [7.074, 9.394, 20.34], [10.694, 4.133, 20.329], [0.446, 5.595, 18.57], [2.105, 1.643, 18.61], [8.934, 1.833, 24.472], [3.684, 6.754, 22.66], [7.185, 6.753, 22.66], [8.933, 9.522, 24.42], [8.935, 5.641, 22.947], [5.811, 4.324, 13.193], [10.685, 6.756, 22.656], [1.933, 1.831, 24.47], [2.031, 7.149, 18.474], [8.986, 2.898, 20.839], [1.751, 0.842, 13.716], [0.324, 9.584, 20.31], [3.684, 8.227, 24.047], [5.434, 1.831, 24.471], [1.807, 5.368, 20.881], [9.083, 5.473, 20.768], [10.684, 1.504, 22.659], [3.83, 9.243, 14.789], [1.778, 2.896, 20.242], [5.435, 7.081, 24.472], [0.261, 4.135, 16.848], [7.183, 9.477, 22.463], [10.683, 4.228, 22.465], [0.99, 5.613, 15.68], [7.36, 4.141, 20.373], [1.216, 7.376, 14.807], [7.186, 8.226, 24.047], [7.87, 10.381, 18.421], [5.617, 4.808, 17.819], [5.43, 4.272, 24.42], [8.931, 4.273, 24.422], [9.88, 3.294, 18.591], [7.184, 1.504, 22.66], [5.503, 10.576, 20.764], [8.937, 7.081, 24.472], [5.434, 0.391, 22.947], [8.832, 0.198, 20.794], [8.287, 10.404, 15.324], [3.684, 4.227, 22.462], [5.357, 6.612, 19.118], [8.855, 1.632, 19.249], [1.933, 0.392, 22.944], [10.634, 8.259, 18.71], [5.434, 5.642, 22.947], [5.434, 9.521, 24.42], [8.933, 0.392, 22.947], [7.184, 4.226, 22.464], [7.774, 9.019, 13.156], [3.421, 4.224, 20.332], [1.932, 9.522, 24.418], [8.883, 8.197, 20.527], [7.359, 5.686, 19.072], [3.684, 9.476, 22.462], [10.684, 2.977, 24.048], [3.763, 9.374, 20.294], [1.933, 5.642, 22.947], [1.933, 7.081, 24.472], [7.02, 2.65, 19.127], [7.459, 9.116, 16.788], [0.805, 10.426, 12.849], [3.873, 4.752, 13.897], [4.268, 8.094, 13.75], [3.664, 5.124, 11.997], [3.312, 6.845, 14.147], [9.057, 6.896, 18.974], [3.14, 1.518, 11.664], [9.838, 0.22, 13.369], [6.769, 7.924, 15.644], [7.394, 2.331, 13.545], [9.902, 8.382, 14.789], [1.891, 0.326, 16.829], [8.838, 7.239, 17.128], [5.313, 3.035, 17.253], [4.295, 1.585, 16.583], [2.033, 7.994, 16.615], [5.516, 9.802, 16.908], [3.52, 9.89, 16.611], [8.878, 4.119, 16.027], [3.454, 5.711, 18.957], [8.787, 2.4, 14.937], [3.968, 8.094, 18.47], [5.412, 7.98, 20.639], [9.841, 3.746, 13.656], [3.499, 0.119, 18.708], [4.015, 2.804, 19.028], [1.885, 3.131, 17.364]]}, "run_times": ["melt and quench of 2 cells with the learned potential PET-MAD, 64 runs (172 atoms): 2,895 to 4,950 s each on 4 vCPUs (AMD EPYC, Intel Xeon).", "r²SCAN relaxation, 128 runs (172 atoms): 465 to 4,455 s each on 16 vCPUs (AMD EPYC, Intel Xeon).", "HSE06 single point, 4 runs (172 atoms): 569 to 924 s each on 16 vCPUs (AMD EPYC)."]}